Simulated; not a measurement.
{"formula": "Sc2Ga", "space_group": "P6_3/mmc", "property": "relaxed structure and formation energy", "method": {"name": "r²SCAN", "program": "dft", "known_error": "On alloys and other crystals with few anions or none in our tests, it missed measured formation enthalpies by 0.05 eV per atom and volumes by 1.5% on average. Its competing phases and elements may have used any of our builds. Put on one zero, their energies agreed within 0.13 meV per atom in nine of ten, but about one magnetic run in fifty ended in another state."}, "notes": ["A learned potential took the relaxation's first steps, and DFT finished it. No distortion of lower symmetry was looked for, except any that an order of spins or orbitals brings, so the crystal may be unstable against one.", "The hull is built from a list of measured and predicted phases of these elements, in the same method. Most of those were relaxed by a learned potential and then loosely by DFT, which in a few left the potential's cell as it was.", "In our tests the cohesive energies of 22 transition metals missed by 0.4 eV per atom on average, and a compound carries its elements' errors in proportion.", "The states at the Fermi level are averaged over about 0.1 eV.", "A label such as Sc1 counts that element's sites, in the structure's order.", "The formation energy is relative to hcp Sc (ferromagnetic in r²SCAN, unlike the real metal; the moments lower that metal by about 40 meV per Sc atom) and α-Ga."], "caution": "Some of these results are doubtful; see the notes after them.", "structure": {"cell": {"a": 4.798, "c": 6.12}, "sites": [["Sc", "2a", 0, 0, 0], ["Sc", "2c", "1/3", "2/3", 0.25], ["Ga", "2d", "1/3", "2/3", 0.75]], "relaxed_in": "r²SCAN", "before_relaxation": {"source": "a calculated one from the Alexandria database", "space_group": "P6_3/mmc", "cell": {"a": 4.821, "c": 6.109}, "sites": [["Sc", "2a", 0, 0, 0], ["Sc", "2c", "1/3", "2/3", 0.25], ["Ga", "2d", "1/3", "2/3", 0.75]]}}, "values": {"formation_energy_eV_per_atom": -0.543, "energy_above_hull_meV_per_atom": 0, "cohesive_energy_eV_per_atom": 4.17, "band_gap_eV": 0.0, "states_at_fermi_level_per_eV_per_atom": 0.8, "unenhanced_sommerfeld_coefficient_mJ_per_K2_per_mol_of_atoms": 1.9, "density_g_per_cm3": 4.34, "volume_Å3_per_atom": 20.34, "magnetic_order": "ferromagnetic", "kind_of_order_is_decided_in_this_method": false, "net_moment_μB_per_formula_unit": 0.9, "dimensions_of_bonding": 3, "is_polar": false, "nearest_neighbours_Å": {"Sc–Ga": 2.77, "Sc–Sc": 3.06}, "neighbours": {"Sc1": "8 Sc (2 at 3.06 and 6 at 3.16 Å) and 6 Ga at 3.16 Å", "Sc2": "5 Ga (3 at 2.77 and 2 at 3.06 Å) and 6 Sc at 3.16 Å", "Ga": "11 Sc (3 at 2.77, 2 at 3.06 and 6 at 3.16 Å)"}, "lowest_mixture_of_other_formulas": [{"formula": "Sc3Ga2", "space_group": "I4/mcm", "share_of_atoms": 0.833, "formation_energy_eV_per_atom": -0.643, "structure_is_from": "the Materials Project"}, {"formula": "Sc", "share_of_atoms": 0.167}], "energy_above_that_mixture_meV_per_atom": -8}, "notes_on_the_results": {"notes": ["No other structure of this formula was found to lie lower.", "The relaxed crystal is itself among the listed phases, one built by analogy with a form of Sc₂Al.", "The magnetic order is undecided, since the lowest states are too close to rank with confidence. DFT often gives a metal weak moments that the real one lacks, so this one's may not be real."]}, "run_times": {"relaxation_and_ground_state": ["The learned potential PET-MAD, first guess at the structure, which DFT may not use (6 atoms): 11 s on 4 vCPUs (AMD EPYC).", "r²SCAN single point, 8 runs (6 atoms): from 4 s (384 k-points, light settings) to 19 s (1,152 k-points, spin-polarised) on 4 vCPUs (AMD EPYC), summing to 1.8 min.", "r²SCAN single point, 6 runs (spin-polarised): from 10 s (12 atoms, 192 k-points, light settings) to 61 s (24 atoms, 288 k-points) on 16 vCPUs (AMD EPYC), summing to 2.2 min.", "r²SCAN relaxation, 2 runs (spin-polarised): 9 s (6 atoms, 384 k-points, 5 steps) and 40 s (24 atoms, 80 k-points, 6 steps) on 16 vCPUs (AMD EPYC).", "r²SCAN single point (6 atoms, 384 k-points, spin-polarised, light settings): 3.0 min on 4 vCPUs (AMD EPYC).", "r²SCAN single point with band energies (6 atoms, 1,152 k-points, bands at 162 k-points, spin-polarised): 11 s on 16 vCPUs (AMD EPYC).", "Together these used 72 vCPU-minutes."]}}